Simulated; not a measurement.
{"formula": "Sc2CrRh9", "space_group": "P4/mmm", "property": "electric field gradients and quadrupole couplings", "method": {"name": "r²SCAN", "program": "dft", "known_error": "In our tests on 74 crystals, none a known magnet or with a U, 83 quadrupole couplings lay typically 10% from the measured ones, but small ones can be far off, and in four salts with nearly degenerate d orbitals Fe's Mössbauer splittings were mostly 1.6 to 3 times too large."}, "notes": ["The gradients are for atoms at rest. Vzz is the tensor's principal value of largest size. A coupling is the size of eQVzz/h, for the isotope's tabulated quadrupole moment Q (Stone, IAEA, INDC(NDS)-0833, 2021). A site's number counts its element's sites in the structure's order.", "The gradients are those of the magnetic state, whose order, uneven filling of the orbitals or slight distortion can give a site a gradient or an asymmetry that the structure's symmetry forbids. Where it makes a site's atoms differ, the largest is given. An NQR line leaves out the hyperfine field of that order, which would split it.", "The remaining notes are on the crystal's structure and ground state.", "r²SCAN puts the magnetic metals Cr, Fe and Co too low in energy beside many of their compounds, so one that has been made can seem unstable, most of all where that element is among its competing phases.", "r²SCAN can give a metal moments that are too large, or that the real one lacks, and can choose the wrong order."], "caution": "Some of these results are doubtful; see the notes after them.", "structure": {"cell": {"a": 3.852, "c": 11.632}, "sites": [["Sc", "2g", 0, 0, 0.3328], ["Cr", "1a", 0, 0, 0], ["Rh", "1c", 0.5, 0.5, 0], ["Rh", "2e", 0, 0.5, 0.5], ["Rh", "2h", 0.5, 0.5, 0.3293], ["Rh", "4i", 0, 0.5, 0.1569]], "relaxed_in": "r²SCAN", "starting_structure": "a calculated one from the Alexandria database"}, "values": {"sites": {"Sc": {"Vzz_1e21_V_per_m2": 0.12, "asymmetry": 0.0, "Vzz_axis": "along c", "isotope": "45Sc", "quadrupole_coupling_size_MHz": 0.638, "highest_NQR_line_MHz": 0.137}, "Cr": {"Vzz_1e21_V_per_m2": -0.41, "asymmetry": 0.0, "isotope": "53Cr", "quadrupole_coupling_size_MHz": 1.5, "highest_NQR_line_MHz": 0.75}, "Rh1": {"Vzz_1e21_V_per_m2": -2.46, "asymmetry": 0.0}, "Rh2": {"Vzz_1e21_V_per_m2": -6.13, "asymmetry": 0.13}, "Rh3": {"Vzz_1e21_V_per_m2": -6.27, "asymmetry": 0.0}, "Rh4": {"Vzz_1e21_V_per_m2": -2.81, "asymmetry": 0.16}}}, "ground_state": {"method": "r²SCAN", "program": "dft", "energy_above_hull_meV_per_atom": 8, "magnetic_order": "antiferromagnetic"}, "notes_on_the_results": {"notes": ["At Sc, a coarser mesh of k-points changes the gradient by 20%.", "At Cr, Rh1, Rh2, Rh3 and Rh4, a coarser mesh of k-points may change the gradient by up to a quarter, or by 0.04 × 10²¹ V/m² where it is small."]}, "run_times": {"this_property": ["r²SCAN single point with electric field gradients, 2 runs (24 atoms, spin-polarised): 31 s (294 k-points) and 63 s (576 k-points) on 16 vCPUs (AMD EPYC)."]}}